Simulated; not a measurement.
{"formula": "Sr4Bi2S", "space_group": "Cmce", "property": "spin–orbit splittings at the band edges", "method": {"name": "r²SCAN with spin–orbit coupling", "program": "dft", "known_error": "In our tests on 11 semiconductors with no atom heavier than tellurium, r²SCAN's split-off energies were typically 5% under the measured ones (in Carrier and Wei, arXiv:cond-mat/0403409), while its gaps are usually too narrow, and its spin splittings have had only one test against measurement (Sakano et al., arXiv:1205.3005)."}, "notes": ["The bands, and so the gap, were made self-consistent with spin–orbit coupling, with no atom moved.", "The crystal has an inversion, which with time reversal keeps every level twofold, so no band's spins are split.", "The remaining notes are on the crystal's structure and ground state.", "The ground state's two gaps alone don't show whether spin–orbit coupling has inverted the bands.", "Without spin–orbit coupling, the gap in r²SCAN+rVV10 of a compound of Pb, Bi or Po can be far wider than the real one, as it is in PbTe and Bi₂Te₃.", "With spin–orbit coupling a gap in r²SCAN+rVV10 is usually too narrow, unless the bands are inverted, so it needn't be nearer the real one than the gap without."], "caution": "Some of these results are doubtful; see the notes after them.", "structure": {"cell": {"a": 7.555, "b": 16.947, "c": 8.195}, "sites": [["Sr", "8e", 0.25, 0.0196, 0.25], ["Sr", "8f", 0, 0.1776, 0.9238], ["Bi", "8f", 0, 0.1327, 0.5249], ["S", "4a", 0, 0, 0]], "relaxed_in": "r²SCAN+rVV10", "starting_structure": "a calculated one from the Alexandria database"}, "values": {"r²SCAN_gap_without_the_coupling_eV": 1.02, "r²SCAN_gap_with_the_coupling_eV": 0.64, "valence_top_at": "Γ", "conduction_bottom_at": "Γ", "valence_spin_splitting_meV": 0, "valence_spin_splitting_coefficient_α_eV_Å": 0, "conduction_spin_splitting_meV": 0, "conduction_spin_splitting_coefficient_α_eV_Å": 0}, "ground_state": {"method": "r²SCAN+rVV10", "program": "dft", "energy_above_hull_meV_per_atom": 58, "magnetic_order": "none"}, "notes_on_the_results": {"notes": ["In so narrow a gap the coupling may have inverted the bands, which this calculation doesn't check.", "Without the coupling, the valence edge at Γ has three levels within 212 meV. With it, the second pair of levels there lies 182 meV lower than the first, and the third 606 meV lower. The closest fit to one threefold level has a split-off energy of 493 meV. That doesn't count as a value, since without the coupling another level lies 405 meV lower, and the coupling here may be strong enough to mingle the two.", "Without the coupling, the conduction edge isn't a threefold level that lies clear of the other bands, so it gets no split-off energy."]}, "run_times": {"this_property": ["r²SCAN single point, 2 runs (14 atoms): 13 s (3×3×3 k-mesh) and 24 s (90 k-points) on 4 vCPUs (AMD EPYC).", "r²SCAN single point with band energies (14 atoms, 3×3×3 k-mesh, bands at 53 k-points): 8 s on 16 vCPUs (AMD EPYC).", "r²SCAN single point with band energies, 3 runs (14 atoms, 3×3×3 k-mesh): from 14 s (bands at 6 k-points) to 18 s (bands at 9 k-points) on 4 vCPUs (AMD EPYC), summing to 48 s.", "r²SCAN+SOC single point with band energies (14 atoms, 3×3×3 k-mesh, with a search for the band edges over many further k-points): 23 s on 16 vCPUs (AMD EPYC).", "Together these used 14 vCPU-minutes."]}}